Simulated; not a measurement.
{"formula": "RbPb2NpCl8", "space_group": "P2/m", "property": "Mössbauer parameters", "of": {"nucleus": "237Np"}, "method": {"name": "r²SCAN", "program": "dft", "known_error": "In our tests its isomer shifts missed 6 measured ones by 6 mm/s on average, of a range of 92."}, "notes": ["The parameters are for atoms at rest. They are calculated with harder PAW data than usual. Velocities are for the γ ray of 59.54 keV. They are calculated without the U, on the structure and in the magnetic order that r²SCAN+U gave. The coupling is eQVzz, for the ground level's tabulated quadrupole moment Q of +3886 mb (Stone, IAEA, INDC(NDS)-0833, 2021).", "The isomer shift is against NpAl₂, from the density at the nucleus by a straight line that is fitted to the measured shifts of 6 sites. So few sites, of which only one is in a metal, make the known error itself unsure. The one of Np(VI) was missed by 16 mm/s when it was left out of the fit. We haven't compared this nucleus's calculated couplings with measured ones.", "Spin–orbit coupling is left out, which can move the gradients at and beside Pb and Np. In our tests it moved some heavy elements' by next to nothing, and Bi's in Bi₂Se₃ by over half.", "The gradients are those of the magnetic state, whose order, uneven filling of the orbitals or slight distortion can give a site a gradient or an asymmetry that the structure's symmetry forbids.", "The remaining notes are on the crystal's structure and ground state.", "The ground state's moments on neptunium are the spins alone, without the orbital moments that spin–orbit coupling brings. The real moments on neptunium, and their order, may be quite different, or they may vanish.", "With spin–orbit coupling a gap in r²SCAN+U is usually too narrow, so it needn't be nearer the real one than the gap without.", "r²SCAN+U can choose the wrong magnetic order, or give one to a crystal that really has none."], "caution": "The crystal's structure or ground state is in some doubt; see the notes after the results.", "structure": {"cell": {"a": 6.725, "b": 9.026, "c": 6.701, "beta": 90.71}, "sites": [["Rb", "1a", 0, 0, 0], ["Pb", "2l", 0.5, 0.2467, 0.5], ["Np", "1b", 0, 0.5, 0], ["Cl", "2m", 0.2686, 0, 0.6128], ["Cl", "2n", 0.2449, 0.5, 0.6664], ["Cl", "4o", 0.2495, 0.2837, 0.1478]], "relaxed_in": "r²SCAN+U (U = 1 eV on Np)", "starting_structure": "a calculated one from the Alexandria database"}, "values": {"sites": {"Np": {"isomer_shift_mm_per_s": 30, "quadrupole_coupling_mm_per_s": null}}}, "ground_state": {"method": "r²SCAN+U", "program": "dft", "energy_above_hull_meV_per_atom": 69, "magnetic_order": "ferromagnetic", "kind_of_order_is_decided_in_this_method": false}, "notes_on_the_results": {"notes": ["At Np the calculation gives a quadrupole coupling eQVzz of −28.68 mm/s, from Vzz = −14.7 along a and η = 0.77, with Vzz in 10²¹ V/m².", "No quadrupole coupling is given as a value, since the f shell may be partly filled, and this calculation can't be relied on for which of its orbitals are filled.", "No hyperfine field is given, since at Np it usually comes mostly from the 5f electrons' orbital moment, which needs spin–orbit coupling.", "The remaining notes are on the crystal's structure and ground state.", "The magnetic order is undecided, since the lowest states are too close to rank with confidence.", "The gap depends on the order: in r²SCAN+U and on the same k-points, another state, with opposed spins and no net moment, has a gap that is 0.06 eV wider.", "The electrons with a U may settle in several states, and this is the lowest that a search found in this cell."]}, "run_times": {"this_property": ["r²SCAN single point (12 atoms, 24 k-points, spin-polarised): 75 s on 4 vCPUs (Intel Xeon).", "r²SCAN single point (12 atoms, 96 k-points, spin-polarised): 61 s on 16 vCPUs (Intel Xeon).", "r²SCAN single point with electric field gradients (12 atoms, 96 k-points, spin-polarised, 800 eV cutoff): 92 s on 16 vCPUs (Intel Xeon).", "Together these used 46 vCPU-minutes."]}}